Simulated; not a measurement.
{"formula": "MoSi2", "space_group": "Pnma", "property": "surface energy and work function", "of": {"face": "(1 0 0)", "termination": "Si, with Si at 0.41 Å and 2 Mo at 1.11 Å beneath it as cut"}, "method": {"name": "r²SCAN on a slab", "program": "dft", "known_error": "In our r²SCAN tests, work functions were 0.2 eV too low on average and up to 0.7 (37 faces of 16 crystals), and five elements' mean surface energies within 21% of measurement; compounds' are untested."}, "notes": ["The surface stress is rough: in our test on one face of a metal, it went from 0.8 to 1.9 N/m with the mesh and the thickness.", "The cut breaks 21.5 Mo–Si (2.58 to 2.59 Å), 21.5 Si–Si (2.42 to 2.93 Å) and 7.2 Mo–Mo (3.28 Å) bonds per nm², for the two new faces together.", "The slab is bare and stoichiometric. A learned potential (PET-OMat) chose its cut and starting positions, from which r²SCAN relaxed it. A reconstruction may have been missed, and no other thickness was tried."], "values": {"surface_energy_J_per_m2": 2.49, "work_function_eV": 5.01, "tensile_surface_stress_averaged_over_directions_N_per_m": 1.4, "outer_atoms_move_out_from_slab_middle_A": {"Si": -0.15}}, "measured": ["Measured on MoSi2 (I4/mmm): work function 4.5 eV.", "Measured on MoSi2 (I4/mmm): work function 4.73 eV."], "structure": {"cell": {"a": 6.05, "b": 3.333, "c": 8.376}, "sites": [["Mo", "4c", 0.2487, 0.25, 0.1739], ["Si", "4c", 0.3649, 0.25, 0.4627], ["Si", "4c", 0.4331, 0.25, 0.8789]], "relaxed_in": "r²SCAN", "starting_structure": "a calculated one from the Alexandria database", "slab": {"atoms": 24, "thickness_A": 12.1, "surface_cell": {"a": 3.33, "b": 8.38, "gamma": 90.0}}}, "ground_state": {"method": "r²SCAN", "program": "dft", "energy_above_hull_meV_per_atom": 8, "magnetic_order": "none"}, "notes_on_the_results": {"notes": ["The remaining notes are on the crystal's structure and ground state.", "The crystal lies 8 meV per atom above another structure of this formula, a measured one (COD 1010282) in space group I4/mmm."]}, "run_times": {"this_property": ["The learned potential PET-OMat, first guess at the structure, which DFT may not use (12 atoms): 11 s on 4 vCPUs (AMD EPYC).", "The learned potential PET-OMat, screening and relaxations of candidate slabs, 4 runs: from 33 s (at most 112 atoms, 1 face) to 5.4 min (at most 112 atoms, 13 faces) on 16 vCPUs, summing to 7.8 min.", "r²SCAN relaxation in a fixed cell, 3 runs (cell with vacuum): from 20 s (24 atoms, 55 k-points, 6 steps) to 30 s (36 atoms, 33 k-points, 5 steps) on 16 vCPUs (AMD EPYC), summing to 73 s.", "r²SCAN single point, 6 runs: from 11 s (12 atoms, 1,224 k-points) to 41 s (36 atoms, 68 k-points, cell with vacuum) on 16 vCPUs (AMD EPYC), summing to 2.1 min.", "Together these used 3.0 vCPU-hours.", "These runs were for 3 cuts of its faces together."]}}